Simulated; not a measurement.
{"formula": "Ca3Pt8Bi", "space_group": "R3m", "property": "electric field gradients and quadrupole couplings", "method": {"name": "r²SCAN", "program": "dft", "known_error": "These runs use's own PAW data, which differ from the ground state's."}, "notes": ["Spin–orbit coupling is left out, which can move the gradients at and beside Pt and Bi. In our tests it moved some heavy elements' by next to nothing, and Bi's in Bi₂Se₃ by over half."], "values": {"sites": {"Ca1": {"Vzz_1e21_V_per_m2": 0.39, "asymmetry": 0.0, "isotope": "43Ca", "quadrupole_coupling_size_MHz": 0.389, "highest_NQR_line_MHz": 0.083}, "Ca2": {"Vzz_1e21_V_per_m2": -0.26, "asymmetry": 0.0, "isotope": "43Ca", "quadrupole_coupling_size_MHz": 0.255, "highest_NQR_line_MHz": 0.055}, "Ca3": {"Vzz_1e21_V_per_m2": 0.74, "asymmetry": 0.0, "isotope": "43Ca", "quadrupole_coupling_size_MHz": 0.729, "highest_NQR_line_MHz": 0.156}, "Pt1": {"Vzz_1e21_V_per_m2": -23.1, "asymmetry": 0.0}, "Pt2": {"Vzz_1e21_V_per_m2": -23.2, "asymmetry": 0.0}, "Pt3": {"Vzz_1e21_V_per_m2": -24.6, "asymmetry": 0.29}, "Pt4": {"Vzz_1e21_V_per_m2": -26.7, "asymmetry": 0.12}, "Bi": {"Vzz_1e21_V_per_m2": 15.5, "asymmetry": 0.0, "Vzz_axis": "along c", "isotope": "209Bi", "quadrupole_coupling_size_MHz": 158, "highest_NQR_line_MHz": 26.3}}}, "structure": {"cell": {"a": 5.423, "c": 26.603}, "sites": [["Ca", "3a", 0, 0, 0], ["Ca", "3a", 0, 0, 0.1278], ["Ca", "3a", 0, 0, 0.5079], ["Pt", "3a", 0, 0, 0.3133], ["Pt", "3a", 0, 0, 0.8144], ["Pt", "9b", 0.1652, 0.8348, 0.3995], ["Pt", "9b", 0.1666, 0.8334, 0.8963], ["Bi", "3a", 0, 0, 0.6382]], "relaxed_in": "r²SCAN", "starting_structure": "a calculated one from the Alexandria database"}, "ground_state": {"method": "r²SCAN", "program": "dft", "energy_above_hull_meV_per_atom": 35, "magnetic_order": "none"}, "notes_on_the_results": {"notes": ["The gradients are for atoms at rest. Vzz is the tensor's principal value of largest size. A coupling is the size of eQVzz/h, for the isotope's tabulated quadrupole moment Q (Stone, IAEA, INDC(NDS)-0833, 2021, and for Bi arXiv:2503.19488). A site's number counts its element's sites in the structure's order.", "By Löwdin's projections in the DFT code, Bi's p orbital along the axis of Vzz holds 0.98 electrons, and the two across it 1.06 each on average. These counts move charge from anions to cations, so they compare only between sites with like neighbours, and to about 0.03 electron. In our tests an imbalance of under 0.2 electron followed the gradient poorly.", "The gradient at Pt1, Pt2, Pt3 and Pt4 is what is left of large parts that cancel.", "At Ca1, Ca2, Ca3, Pt1, Pt2, Pt3 and Pt4, a coarser mesh of k-points may change the gradient by up to a quarter, or by 0.04 × 10²¹ V/m² where it is small.", "We haven't compared a gradient at Pt1, Pt2, Pt3 and Pt4 with measurement, so the known error doesn't cover it."]}, "run_times": {"this_property": ["r²SCAN single point with electric field gradients (12 atoms, 864 k-points): 1.7 min on 4 vCPUs (Intel Xeon).", "r²SCAN single point with electric field gradients on a coarser k-mesh as a check (12 atoms, 500 k-points): 94 s on 4 vCPUs (Intel Xeon).", "r²SCAN single point (12 atoms, 500 k-points): 57 s on 4 vCPUs (AMD EPYC).", "Together these used 17 vCPU-minutes."]}}